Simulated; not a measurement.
{"formula": "Rb4AgAuAs2", "space_group": "C2/m", "property": "orbital make-up of the electronic states", "method": {"name": "r²SCAN+rVV10, with Löwdin's projections of the states", "program": "our DFT code", "known_error": "In our tests on 61 crystals, our DFT code and VASP agreed within 0.05 eV on a centre and 1 point on a share nine times in ten, but another choice of orbitals often changes a share by 10 to 60% of itself, and typically moves a centre by 0.1 eV, or by 0.3 for an early metal's d and 0.7 for a metal's p."}, "notes": ["Our DFT code projects the states on free atoms' orbitals, made orthogonal by Löwdin's method, and our own script averages over energy, so counts and shares are approximate.", "A shell's centre is the mean energy of the middle 80% of its filled states, over all its element's atoms, and its marks are the means around their 10% and 90% points. Its count includes its share of the bonds, so a formally empty shell has one too.", "Energies are from the valence-band top, and states are counted down to −12 eV, or −17 for Rb 4p, As 4s and As 4p. A shell may have gaps between its marks, so its centre is a mean and needn't be a level. Weight in a distant band can pull a mark far out, and the centre too.", "The shares of the highest filled and the lowest empty state are means over any states that are degenerate with them. Those within 0.3 eV can differ, since a flatter band nearby can outweigh that state.", "These states are calculated without spin–orbit coupling, which would split Au 5d and Rb 4p.", "The remaining notes are on the crystal's structure and ground state.", "The gap in r²SCAN+rVV10 is typically 20 to 30% too narrow, by our tests."], "caution": "Some of these results are doubtful; see the notes after them.", "values": {"filled_shells": {"Rb 4p": {"electrons_per_atom": 6.0, "centre_eV": -12.12, "lower_mark_eV": -12.5, "upper_mark_eV": -11.8}, "Ag 4d": {"electrons_per_atom": 9.8, "centre_eV": -4.1, "lower_mark_eV": -4.7, "upper_mark_eV": -3.2}, "Au 5d": {"electrons_per_atom": 9.7, "centre_eV": -3.69, "lower_mark_eV": -4.5, "upper_mark_eV": -2.8}, "As 4s": {"electrons_per_atom": 1.8, "centre_eV": -9.73, "lower_mark_eV": -10.5, "upper_mark_eV": -6.5}, "As 4p": {"electrons_per_atom": 4.5, "centre_eV": -1.29, "lower_mark_eV": -4.2, "upper_mark_eV": -0.2}}, "shares_within_0.3_eV_of_the_valence_band_top_percent": {"As 4p": 77, "Au 5d": 8, "Ag 4d": 3, "the rest": 13}, "shares_within_0.3_eV_of_the_conduction_band_bottom_percent": {"As 4p": 8, "As 4s": 1, "Ag 4d": 1, "the rest": 90}, "shares_of_the_highest_filled_state_percent": {"As 4p": 76, "Au 5d": 7, "Ag 4d": 4, "the rest": 13}, "shares_of_the_lowest_empty_state_percent": {"As 4p": 2, "the rest": 98}}, "structure": {"cell": {"a": 7.908, "b": 10.367, "c": 6.204, "beta": 90.46}, "sites": [["Rb", "8j", 0.1466, 0.3292, 0.7468], ["Ag", "2a", 0, 0, 0], ["Au", "2c", 0, 0, 0.5], ["As", "4i", 0.2512, 0, 0.7492]], "relaxed_in": "r²SCAN+rVV10", "starting_structure": "a calculated one from the Open Quantum Materials Database"}, "ground_state": {"method": "r²SCAN+rVV10", "program": "our DFT code", "energy_above_hull_meV_per_atom": 0, "magnetic_order": "none"}, "notes_on_the_results": {"notes": ["The highest energy at which Rb 4p holds most of the states is −11.72 eV, and the next band begins 1.30 eV above that.", "The rest of the states lies in shells that aren't named, such as most elements' outer s, or in no orbital, as between the atoms. At the conduction-band bottom it is so large that the named shells are a poor description. Most metals' empty p shells aren't projected on, so their neighbours' counts and shares take in part of that weight."]}, "run_times": {"this_property": ["Our DFT code, r²SCAN+rVV10 single point with density of states (8 atoms, 4×4×4 k-mesh, 9×9×9 k-mesh for the density of states): 25 s on 16 vCPUs (Intel Xeon)."]}}